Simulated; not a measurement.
{"formula": "PrNiB4", "space_group": "I4/mmm", "property": "relaxed structure and formation energy", "method": {"name": "r²SCAN", "program": "our DFT code", "known_error": "On compounds of trivalent lanthanides with 4f in the core in our tests, it missed measured volumes by 1.5% and five formation enthalpies by 0.1 eV per atom on average. Its competing phases and elements may have used one too. Put on one zero, their energies agreed within 0.13 meV per atom in nine of ten, but about one magnetic run in fifty ended in another state."}, "notes": ["A learned potential took the relaxation's first steps, and DFT finished it. No distortion of lower symmetry was looked for, except any that an order of spins or orbitals brings, so the crystal may be unstable against one.", "The hull is built from a list of measured and predicted phases of these elements, in the same method. Most of those were relaxed by a learned potential and then loosely by DFT, which in a few left the potential's cell as it was.", "The states at the Fermi level are averaged over about 0.1 eV.", "A label such as Pr1 counts that element's sites, in the structure's order.", "The formation energy is relative to double hcp Pr, ferromagnetic fcc Ni and α-rhombohedral B.", "Pr is calculated as trivalent, with its 4f electrons held in the core, so their moment and levels are left out. Its PAW file is pslibrary's, regenerated with an added f projector that was set by agreement with VASP.", "Holding 4f in the core leaves false steps in formation energy from one lanthanide to the next. The energy above the hull mostly cancels these steps. A frozen 4f shell overstates the lanthanides' contraction. In our r²SCAN tests against measured cells, insulators' volumes were typically 2% too large with Pr or Nd and 1 to 2% too small with Dy to Tm, against 0.5% too large with Y, La or Lu."], "values": {"formation_energy_eV_per_atom": -0.557, "energy_above_hull_meV_per_atom": 0, "band_gap_eV": 0.0, "states_at_fermi_level_per_eV_per_atom": 0.31, "unenhanced_sommerfeld_coefficient_mJ_per_K2_per_mol_of_atoms": 0.74, "density_g_per_cm3": 6.28, "volume_Å3_per_atom": 10.7, "magnetic_order_without_4f_moments": "none", "dimensions_of_bonding": 3, "is_polar": false, "nearest_neighbours_Å": {"B–B": 1.74, "Ni–B": 2.11, "Pr–B": 2.84}, "neighbours": {"Pr1": "16 B (8 at 2.86 and 8 at 2.90 Å), 4 Ni at 3.02 Å and 4 Pr at 3.87 Å", "Pr2": "16 B (4 at 2.84, 8 at 2.92 and 4 at 2.93 Å), 4 Ni at 3.09 Å and 5 Pr (1 at 3.58 and 4 at 3.87 Å)", "Ni": "6 B (2 at 2.11 and 4 at 2.23 Å), 2 Ni at 2.47 Å and 4 Pr (2 at 3.02 and 2 at 3.09 Å) [2 more B at 2.98 Å]", "B1": "4 B (1 at 1.74, 2 at 1.76 and 1 at 1.78 Å), 1 Ni at 2.11 Å and 4 Pr (2 at 2.90 and 2 at 2.92 Å)", "B2": "3 B (1 at 1.75 and 2 at 1.76 Å), 2 Ni at 2.23 Å and 4 Pr (1 at 2.84, 2 at 2.86 and 1 at 2.93 Å)"}, "lowest_mixture_of_other_formulas": [{"formula": "Pr2NiB10", "space_group": "Pbam", "share_of_atoms": 0.722, "formation_energy_eV_per_atom": -0.583, "structure_is_from": "the Materials Project"}, {"formula": "PrNi2B2", "space_group": "C2/c", "share_of_atoms": 0.278, "formation_energy_eV_per_atom": -0.485, "structure_is_by_analogy": true}], "energy_above_that_mixture_meV_per_atom": -2}, "structure": {"cell": {"a": 7.698, "c": 8.668}, "sites": [["Pr", "4d", 0, 0.5, 0.25], ["Pr", "4e", 0, 0, 0.2938], ["Ni", "8i", 0.2267, 0, 0], ["B", "16l", 0.223, 0.3868, 0], ["B", "16m", 0.2347, 0.2347, 0.151]], "relaxed_in": "r²SCAN", "before_relaxation": {"source": "a calculated one from the Materials Project", "space_group": "I4/mmm", "cell": {"a": 7.698, "c": 8.662}, "sites": [["Pr", "4d", 0, 0.5, 0.25], ["Pr", "4e", 0, 0, 0.2937], ["Ni", "8i", 0.2267, 0, 0], ["B", "16l", 0.2229, 0.387, 0], ["B", "16m", 0.2349, 0.2349, 0.151]]}}, "notes_on_the_results": {"notes": ["Learned potentials relaxed some other structures of this formula and put them higher, and DFT didn't calculate them. The nearest is in space group Pbam, and is estimated to lie about 150 meV per atom higher.", "The relaxed crystal is itself among the listed phases, one from the Materials Project, and the Materials Project or the COD lists a sample in its space group.", "No lower state came from starting with parallel or opposed spins."]}, "run_times": {"relaxation_and_ground_state": ["The learned potential PET-OMat, first guess at the structure, which DFT may not use (24 atoms): 12 s on 4 vCPUs (AMD EPYC).", "Our DFT code, r²SCAN single point, 3 runs (24 atoms): from 12 s (128 k-points, light settings) to 25 s (45 k-points, spin-polarised) on 4 vCPUs (AMD EPYC), summing to 52 s.", "Our DFT code, r²SCAN single point, 9 runs: from 8 s (24 atoms, 5×5×5 k-mesh, spin-polarised, light settings) to 29 s (48 atoms, 64 k-points, spin-polarised, light settings) on 16 vCPUs (AMD EPYC), summing to 2.3 min.", "Our DFT code, r²SCAN relaxation (24 atoms, 192 k-points, 6 steps): 16 s on 16 vCPUs (AMD EPYC).", "Our DFT code, r²SCAN single point with band energies (24 atoms, 192 k-points, bands at 94 k-points): 28 s on 16 vCPUs (AMD EPYC).", "Together these used 53 vCPU-minutes."]}}